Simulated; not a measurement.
{"formula": "V5Ir4Pt", "space_group": "P4/mmm", "property": "magnetic ground state among collinear orders", "method": {"name": "r²SCAN", "program": "dft", "known_error": "On metals of V to Ni other than oxides and halides in our tests, it told rightly whether a magnet has a net moment or is an antiferromagnet in 82 of 96, made strong magnets' net moments 14% too large on average, and gave moments to 13 of 22 that have no magnetic order. Its competing phases and elements may have used any of our builds. Put on one zero, their energies agreed within 0.13 meV per atom in nine of ten, but about one magnetic run in fifty ended in another state."}, "notes": ["The moments are spins alone, and a site's is that within a sphere whose radius is about 0.4 of its atom's shortest bond.", "A label such as V2 counts that element's sites, in the structure's order.", "The values with spin–orbit coupling rest on a further run, with no atom moved and the spins started along c. All the others leave it out.", "Plain r²SCAN's moments in the antiferromagnetic metals that we tested were about right where the measured ones are large, but 1 to 2 μB too high where those are about 2 μB or less. Plain r²SCAN also gives moments, small or large, to many metals that have no magnetic order."], "caution": "Some of these results are doubtful; see the notes after them.", "structure": {"cell": {"a": 2.732, "c": 18.444}, "sites": [["V", "1a", 0, 0, 0], ["V", "2g", 0, 0, 0.198], ["V", "2g", 0, 0, 0.3951], ["Ir", "2h", 0.5, 0.5, 0.0987], ["Ir", "2h", 0.5, 0.5, 0.2963], ["Pt", "1d", 0.5, 0.5, 0.5]], "relaxed_in": "r²SCAN", "starting_structure": "a calculated one from the Alexandria database"}, "values": {"magnetic_order": "antiferromagnetic", "kind_of_order_is_decided_in_this_method": true, "net_moment_μB_per_formula_unit": 0.0, "site_moments_μB": {"V2": [0.07, -0.07], "V3": [0.68, -0.68]}, "with_spin_orbit": {"sizes_of_spin_moments_μB": {"V": {"from": 0.0, "to": 0.71}}}, "without_it_on_the_same_k_points": {"sizes_of_spin_moments_μB": {"V": {"from": 0.0, "to": 0.72}}}, "list_of_orders": [{"order": "the ground state's order (spins opposed in all of the V3–V3 pairs at 2.73 Å, none at 3.86 Å and all at 14.57 Å)", "energy_meV_per_magnetic_atom": -7.0}, {"order": "spins opposed in all of the V3–V3 pairs at 2.73 Å, 1/5 at 3.86 Å and none at 14.57 Å", "energy_meV_per_magnetic_atom": -6.8}, {"order": "spins opposed in all of the V3–V3 pairs at 2.73 Å, none at 3.86 Å and none at 14.57 Å", "energy_meV_per_magnetic_atom": -4.6}, {"order": "no moments", "energy_meV_per_magnetic_atom": 0}]}, "ground_state": {"method": "r²SCAN", "program": "dft", "energy_above_hull_meV_per_atom": 48}, "notes_on_the_results": {"notes": ["By their coarse meshes of k-points, the list's energies can be several meV off.", "Spins are opposed in all of the V3–V3 pairs at 2.73 Å and in none at 3.86 Å. The spins form alternating (111) layers, 1.9 Å apart. DFT often gives a metal weak moments that the real one lacks, so this one's may not be real.", "This is the lowest state found from 11 collinear starts. The list's distances and energies, per magnetic atom, are from rougher runs with fewer k-points, on the structure relaxed from parallel spins. With the two compared states relaxed and with the full k-points, this state lies 10.8 meV per magnetic atom below the state without moments. The atoms that count as magnetic here are 2/5 of the V."]}}